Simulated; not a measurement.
{"formula": "RbGdTe4", "space_group": "P4/nbm", "property": "electric field gradients and quadrupole couplings", "method": {"name": "r²SCAN+rVV10", "program": "dft", "known_error": "In our tests on 74 crystals, none a known magnet or with a U, 83 quadrupole couplings lay typically 10% from the measured ones, but small ones can be far off, and in four salts with nearly degenerate d orbitals Fe's Mössbauer splittings were mostly 1.6 to 3 times too large."}, "notes": ["The gradients are for atoms at rest. Vzz is the tensor's principal value of largest size. A coupling is the size of eQVzz/h, for the isotope's tabulated quadrupole moment Q (Stone, IAEA, INDC(NDS)-0833, 2021).", "Spin–orbit coupling is left out, which can move the gradients at and beside Gd and Te. In our tests it moved some heavy elements' by next to nothing, and Bi's in Bi₂Se₃ by over half.", "The gradient at Gd is less sure than the known error says: in our tests on three metals, Gd's was 0.4 to 1.6 times the measured one.", "The gradients are those of the magnetic state, whose order, uneven filling of the orbitals or slight distortion can give a site a gradient or an asymmetry that the structure's symmetry forbids. Where it makes a site's atoms differ, the largest is given. An NQR line leaves out the hyperfine field of that order, which would split it.", "The remaining notes are on the crystal's structure and ground state.", "r²SCAN+rVV10 can choose the wrong magnetic order, or give one to a crystal that really has none."], "caution": "The crystal's structure or ground state is in some doubt; see the notes after the results.", "values": {"sites": {"Rb": {"Vzz_1e21_V_per_m2": -1.73, "asymmetry": 0.01, "Vzz_axis": "along c", "isotope": "87Rb", "quadrupole_coupling_size_MHz": 5.57, "highest_NQR_line_MHz": 2.79}, "Gd": {"Vzz_1e21_V_per_m2": 3.53, "asymmetry": 0.01, "isotope": "155Gd", "quadrupole_coupling_size_MHz": 108, "highest_NQR_line_MHz": 54.2}, "Te": {"Vzz_1e21_V_per_m2": 72.0, "asymmetry": 0.2}}}, "structure": {"origin_choice": 2, "cell": {"a": 6.871, "c": 8.988}, "sites": [["Rb", "2a", 0.25, 0.25, 0], ["Gd", "2b", 0.25, 0.25, 0.5], ["Te", "8m", 0.1061, 0.8939, 0.2949]], "relaxed_in": "r²SCAN+rVV10", "starting_structure": "a measured one from the Crystallography Open Database"}, "ground_state": {"method": "r²SCAN+rVV10", "program": "dft", "energy_above_hull_meV_per_atom": 0, "magnetic_order": "antiferromagnetic"}, "notes_on_the_results": {"notes": ["The remaining notes are on the crystal's structure and ground state.", "In r²SCAN+rVV10, a gap as narrow as this crystal's is often half the real one, or less."]}, "run_times": {"this_property": ["r²SCAN+rVV10 single point with electric field gradients (24 atoms, 4×4×4 k-mesh, spin-polarised): 62 s on 16 vCPUs (AMD EPYC)."]}}